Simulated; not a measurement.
{"formula": "Cu2SiSe3", "space_group": "Cc", "property": "point defect", "of": {"defect": "Al on Si's site"}, "method": {"name": "HSE06 supercell at one k-point, with the atoms held where r²SCAN left them after a search in PBEsol, and corrected for its size", "program": "VASP 6.6.1, with our DFT code for the band gap and the permittivities, and pydefect 0.10.1 for the correction", "known_error": "Only two deep acceptors' levels were checked, which were 0.06 and 0.13 eV deeper than measured."}, "notes": ["Charges from +1 to −1 were calculated, in a supercell of 48 atoms whose images lie 10.2 Å apart. There, at one mean-value k-point, away from Γ, VASP relaxed six defect structures with PBEsol, and then, with r²SCAN, the best at each charge that the defect held. A relaxation stops, often at its first step in the second functional, once it is predicted to gain under 4 meV more in the first or 8 meV in the second, and that gain is counted. One that runs out of steps may have up to 50 meV left. The size correction (after Kumagai and Oba) uses a static permittivity of 11.2 to 13.8 by axis.", "Only the nearest neighbours are listed, so longer bonds may be left out.", "A shallow level's depth isn't the hybrid's own, since the model takes its mass and permittivity from the study in r²SCAN.", "The remaining notes are on the crystal's structure and ground state.", "r²SCAN puts Cu's and Ag's filled d levels too high, so such a compound's gap is typically 0.6 to 1.1 eV too narrow, and can close."], "caution": "Some of these results are doubtful; see the notes after them.", "structure": {"cell": {"a": 6.676, "b": 11.727, "c": 6.681, "beta": 108.48}, "sites": [["Cu", "4a", 0, 0.0867, 0], ["Cu", "4a", 0.0088, 0.2548, 0.5013], ["Si", "4a", 0.0262, 0.4151, 0.0227], ["Se", "4a", 0.3828, 0.4152, 0.1217], ["Se", "4a", 0.3876, 0.0786, 0.143], ["Se", "4a", 0.3875, 0.2418, 0.6251]], "relaxed_in": "r²SCAN", "starting_structure": "a calculated one from the Materials Project"}, "values": {"host_band_gap_eV": 1.4, "stable_charges": [0, -1], "transition_levels": [{"charges": "0/-1", "above_valence_band_eV": 0.05, "below_conduction_band_eV": 1.35, "kind": "shallow acceptor"}]}, "ground_state": {"method": "r²SCAN", "program": "our DFT code", "energy_above_hull_meV_per_atom": 19, "magnetic_order": "none"}, "notes_on_the_results": {"notes": ["VASP then ran HSE06 on two of the defect's structures and on the perfect cell, with the atoms held. Those are the states that were stable in r²SCAN or might become so, and the hybrid hasn't tested any other charge. The valence-band top is the perfect cell's highest level, moved by r²SCAN's step from its k-point to the true top, and the gap of 1.4 eV is HSE06's by our DFT code.", "As the Fermi level rises through the gap, the defect's charge goes from 0 to −1. (0/−1) is shallow: no deeper state of its hole was found, and a hydrogen-like model with a calculated band mass of 0.51 free-electron masses binds it by roughly 0.046 eV. No positive state was found to be stable in the gap.", "Counting from the valence-band top, the study from r²SCAN's energies, in the same gap, has (0/−1) shallow, about 0.046 eV from the valence-band top by a hydrogen-like model.", "At a charge of −1, it has 4 Se at 2.33 to 2.48 Å, where Si had 4 Se at 2.26 to 2.41 Å.", "In HSE06 some of the charge is in a band at a charge of 0, so that state is left out.", "These further numbers aren't settled. A state at a charge of 0 isn't counted, since some of the charge is in a band. If it is counted, then by HSE06's own states, at 0 and −1, (0/−1) lies 0.25 eV above the valence-band top. The energy of so spread a hole depends on the cell. At its one k-point, the perfect crystal's highest filled level lies 0.08 eV below the valence-band top, and the hole gains up to 0.13 eV by exchange with itself."]}, "run_times": {"this_property": ["Our DFT code, r²SCAN single point (12 atoms, 36 k-points): 16 s on 4 vCPUs (AMD EPYC).", "Our DFT code, HSE06 single point with band energies (12 atoms, 4×4×4 k-mesh, bands at 1 k-point): 2.0 min on 16 vCPUs (AMD EPYC).", "Our DFT code, r²SCAN single point with band energies (12 atoms, 80 k-points, bands at 4 k-points): 26 s on 4 vCPUs (AMD EPYC).", "Our DFT code, r²SCAN DFPT Γ-point phonons, permittivity and Born charges with their ground state (12 atoms, 180 k-points, 180-point k-mesh for the density and further k-points of its own for the field's response): 3.1 min on 16 vCPUs (AMD EPYC).", "pydefect, finite-size charge corrections, 6 runs: 2 to 3 s each on 4 vCPUs (AMD EPYC), summing to 14 s.", "Its runs, timed or not, include those on the perfect crystal, and the semilocal search for the defect's structures."]}}